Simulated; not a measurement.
{"formula": "BaHfSi3O9", "space_group": "P-6c2", "property": "Seebeck coefficient against doping and temperature", "of": {"carriers": "holes"}, "method": {"name": "Boltzmann equation at a constant relaxation time, on HSE06's bands with spin–orbit coupling, as our own script fitted them to its levels and r²SCAN's", "program": "The DFT code and BoltzTraP2 26.3.1", "known_error": "In our only tests with gaps over 1 eV in r²SCAN, on three oxides and TiCoSb, whose gaps reach 2.2 eV, it fell short of all 14 measured coefficients, typically by a third. Our checks add no k-points between the lines that a note describes, so a value can occasionally be off by several times what they show, above all where many bands cross near an edge, as in a supercell."}, "notes": ["Each mass is that of one parabolic band with as many holes and the same conductivity or Seebeck coefficient.", "The values without an axis are for grains of all orientations side by side.", "While one sign of carrier conducts, the coefficient depends on how the relaxation time changes with energy, and not on its length. The second set of values has scattering in proportion to the density of states, which in doped crystals missed measurements by more, nearly always falling short, and sometimes had the wrong sign.", "Doping only moves the Fermi level in the static crystal's bands, which is crude at 10²¹ per cm³. Phonon drag and polarons are left out, and whether the crystal can be so doped or so heated isn't calculated.", "The remaining notes are on the crystal's structure and ground state.", "The gap in r²SCAN is typically 20 to 30% too narrow, by our tests."], "caution": "Some of these results are doubtful; see the notes after them.", "structure": {"cell": {"a": 6.772, "c": 10.021}, "sites": [["Ba", "2a", 0, 0, 0], ["Hf", "2c", "1/3", "2/3", 0], ["Si", "6k", 0.4443, 0.0529, 0.25], ["O", "6k", 0.4202, 0.2827, 0.25], ["O", "12l", 0.0869, 0.4081, 0.1165]], "relaxed_in": "r²SCAN", "starting_structure": "a calculated one from the Materials Project"}, "values": {"net_doping_per_cm3": [1e+18, 1e+19, 1e+20, 1e+21], "seebeck_coefficient_microvolt_per_K": {"300 K": [702, 503, 305, 110], "600 K": [762, 564, 365, 170], "900 K": [795, 597, 398, 201]}, "seebeck_coefficient_with_scattering_by_density_of_states_microvolt_per_K": {"300 K": [699, 500, 302, 100], "600 K": [742, 544, 345, 143], "900 K": [769, 570, 372, 171]}, "seebeck_coefficient_by_axis_microvolt_per_K": {"a": {"300 K": [688, 490, 291, 94], "600 K": [746, 547, 349, 154], "900 K": [784, 586, 387, 192]}, "c": {"300 K": [706, 507, 309, 114], "600 K": [766, 568, 370, 173], "900 K": [798, 599, 401, 203]}}, "conductivity_over_relaxation_time_1e18_per_ohm_m_s": {"300 K": [0.0094, 0.094, 0.94, 8.8], "600 K": [0.0084, 0.084, 0.83, 7.9], "900 K": [0.0072, 0.072, 0.71, 6.7]}, "conductivity_over_relaxation_time_by_axis_1e18_per_ohm_m_s": {"a": {"300 K": [0.0033, 0.033, 0.33, 2.8], "600 K": [0.0026, 0.026, 0.26, 2.3], "900 K": [0.0021, 0.021, 0.21, 1.9]}, "c": {"300 K": [0.022, 0.22, 2.1, 21], "600 K": [0.02, 0.2, 2.0, 19], "900 K": [0.017, 0.17, 1.7, 16]}}, "fermi_level_below_the_valence_band_top_eV": {"300 K": [-0.16, -0.1, -0.04, 0.05], "600 K": [-0.36, -0.24, -0.12, 0.02], "900 K": [-0.58, -0.4, -0.22, -0.02]}, "conductivity_mass_in_electron_masses": {"300 K": [3.0, 3.0, 3.0, 3.2], "600 K": [3.4, 3.4, 3.4, 3.6], "900 K": [3.9, 3.9, 4.0, 4.2]}, "seebeck_mass_in_electron_masses": {"300 K": [5.0, 5.0, 4.9, 4.0], "600 K": [4.0, 4.0, 4.0, 3.7], "900 K": [3.4, 3.4, 3.4, 3.2]}, "highest_power_factor_over_relaxation_time_1e10_W_per_m_K2_s": {"300 K": 13, "600 K": 23, "900 K": 27}, "doping_at_that_power_factor_per_cm3": {"300 K": 4e+20, "600 K": 9e+20, "900 K": 1e+21}, "seebeck_coefficient_at_that_power_factor_microvolt_per_K": {"300 K": 176, "600 K": 176, "900 K": 201}, "gap_of_these_bands_eV": 6.48}, "ground_state": {"method": "r²SCAN", "program": "dft", "energy_above_hull_meV_per_atom": 0, "magnetic_order": "none"}, "notes_on_the_results": {"notes": ["The bands are r²SCAN's, corrected by a fit to HSE06's own levels at 36 k-points. Near the edges the fit misses a point that is left out of it by about 1 meV, on average.", "The bands have a gap of 6.48 eV, against a gap of 5.34 eV in r²SCAN with spin–orbit coupling.", "Within 0.3 eV of their top, the valence bands have maxima at K (one valley), at K (2 valleys, in one spin–orbit branch, 0.11 eV lower), at K (2 valleys, in one spin–orbit branch, 0.13 eV lower), at Γ (one valley, in one spin–orbit branch, 0.20 eV lower) and further off at other points. Valleys with a barrier of under 15 meV between them count as one. Where the coupling parts the spins, a valley that is named for a point may lie beside it. Where two bands cross, the interpolation can make the crossing look like a valley.", "The sums count the calculated bands' states within 1.2 eV of the band edges, with BoltzTraP2's limit on the Fermi function's argument (fd._FD_XMAX) set to 60. For the second set, our script finds the mean squared velocity at each energy in bins of 0.005 meV, on up to eight randomly shifted k-meshes.", "BoltzTraP2 interpolated the bands from 171 k-points that symmetry leaves distinct, and misses further points near the edges by about 1 meV. The crystal's lattice planes lie up to 10.0 Å apart, so each k-point near a band edge was put on a line of 16 across the zone, at right angles to those planes. As a check, the sums were repeated with lines of half as many, and with a Fourier series that is smoother from one line to the next, each time with other random shifts. That changes the given tables of Seebeck coefficients and conductivities by 3% or less, with a coefficient's size taken as at least 86 μV/K and at most 500.", "The highest power factor is sought among the dopings of 10¹⁷ to 10²¹ per cm³ that give the coefficient the carriers' own sign, and leave the Fermi level within 0.5 eV of the gap. At 900 K it is still rising at one of those limits."]}, "run_times": {"this_property": ["r²SCAN+SOC single point with band energies, 5 runs (28 atoms, 48 k-points): from 17 s (bands at 3 k-points) to 80 s (bands at 48 k-points) on 16 vCPUs (AMD EPYC), summing to 3.9 min.", "Gaussian-process model of a hybrid's correction to the bands, 3 runs: 2 to 3 s each on 4 vCPUs (AMD EPYC), summing to 7 s.", "HSE06+SOC single point with band energies, 5 runs (28 atoms, 18 k-points, bands at 6 k-points, light settings): 3.2 to 4.5 min each on 32 vCPUs, summing to 19 min.", "r²SCAN+SOC single point with band energies, 2 runs (28 atoms, 48 k-points, bands at 48 k-points): 3.4 to 4.6 min each on 16 vCPUs (Intel Xeon).", "BoltzTraP2, band interpolation and Boltzmann transport, 3 runs (28 atoms, 32 bands): from 37 s to 42 s (both of those: 171 irreducible k-points) on 4 vCPUs (Intel Xeon), summing to 1.9 min.", "BoltzTraP2, band interpolation and search for valleys (28 atoms, 32 bands, 81 irreducible k-points): 1 s on 4 vCPUs (Intel Xeon).", "Together these used 13 vCPU-hours."]}}